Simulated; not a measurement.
{"formula": "BaSc2(SeO3)4", "space_group": "P-1", "property": "electric field gradients and quadrupole couplings", "method": {"name": "r²SCAN", "program": "dft", "known_error": "In our tests on 74 crystals, 83 quadrupole couplings of various elements lay typically 10% from the measured ones, and within 25% four times in five, though small ones can be far off."}, "notes": ["The gradients are for atoms at rest. Vzz is the tensor's principal value of largest size. A coupling is the size of eQVzz/h, for the isotope's tabulated quadrupole moment Q (Stone, IAEA, INDC(NDS)-0833, 2021). A site's number counts its element's sites in the structure's order.", "The remaining notes are on the crystal's structure and ground state.", "The gap in r²SCAN is typically 20 to 30% too narrow, by our tests."], "values": {"sites": {"Ba": {"Vzz_1e21_V_per_m2": -9.08, "asymmetry": 0.74, "isotope": "137Ba", "quadrupole_coupling_size_MHz": 51.8, "highest_NQR_line_MHz": 28.2}, "Sc1": {"Vzz_1e21_V_per_m2": 1.32, "asymmetry": 0.38, "Vzz_axis": "at 80° to its shortest bond (to O)", "isotope": "45Sc", "quadrupole_coupling_size_MHz": 7.04, "highest_NQR_line_MHz": 1.49}, "Sc2": {"Vzz_1e21_V_per_m2": -2.56, "asymmetry": 0.54, "Vzz_axis": "at 15° to its shortest bond (to O)", "isotope": "45Sc", "quadrupole_coupling_size_MHz": 13.6, "highest_NQR_line_MHz": 2.83}, "Se1": {"Vzz_1e21_V_per_m2": -35.5, "asymmetry": 0.09}, "Se2": {"Vzz_1e21_V_per_m2": -35.0, "asymmetry": 0.03}, "O1": {"Vzz_1e21_V_per_m2": 13.9, "asymmetry": 0.03, "isotope": "17O", "quadrupole_coupling_size_MHz": 8.58, "highest_NQR_line_MHz": 2.57}, "O2": {"Vzz_1e21_V_per_m2": 13.3, "asymmetry": 0.17, "isotope": "17O", "quadrupole_coupling_size_MHz": 8.25, "highest_NQR_line_MHz": 2.46}, "O3": {"Vzz_1e21_V_per_m2": 13.4, "asymmetry": 0.2, "isotope": "17O", "quadrupole_coupling_size_MHz": 8.3, "highest_NQR_line_MHz": 2.47}, "O4": {"Vzz_1e21_V_per_m2": 13.5, "asymmetry": 0.15, "isotope": "17O", "quadrupole_coupling_size_MHz": 8.36, "highest_NQR_line_MHz": 2.5}, "O5": {"Vzz_1e21_V_per_m2": 13.7, "asymmetry": 0.05, "isotope": "17O", "quadrupole_coupling_size_MHz": 8.46, "highest_NQR_line_MHz": 2.54}, "O6": {"Vzz_1e21_V_per_m2": 13.4, "asymmetry": 0.04, "isotope": "17O", "quadrupole_coupling_size_MHz": 8.31, "highest_NQR_line_MHz": 2.49}}}, "structure": {"cell": {"a": 5.376, "b": 7.077, "c": 7.972, "alpha": 85.61, "beta": 89.51, "gamma": 85.04}, "sites": [["Ba", "1a", 0, 0, 0], ["Sc", "1b", 0, 0, 0.5], ["Sc", "1e", 0.5, 0.5, 0], ["Se", "2i", 0.0061, 0.548, 0.7353], ["Se", "2i", 0.4771, 0.1991, 0.6866], ["O", "2i", 0.0241, 0.7116, 0.5719], ["O", "2i", 0.1602, 0.6424, 0.8937], ["O", "2i", 0.2459, 0.9364, 0.2999], ["O", "2i", 0.2745, 0.0301, 0.6781], ["O", "2i", 0.2974, 0.4142, 0.2093], ["O", "2i", 0.4374, 0.2412, 0.8946]], "relaxed_in": "r²SCAN", "starting_structure": "a calculated one from the Open Quantum Materials Database"}, "ground_state": {"method": "r²SCAN", "program": "dft", "energy_above_hull_meV_per_atom": 0, "magnetic_order": "none"}, "run_times": {"this_property": ["r²SCAN single point with electric field gradients (19 atoms, 144 k-points): 15 s on 16 vCPUs (Intel Xeon)."]}}